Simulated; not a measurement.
{"formula": "La3EuZr4O14", "space_group": "R-3m", "property": "orbital make-up of the electronic states", "method": {"name": "r²SCAN, with Löwdin's projections of the states", "program": "our DFT code", "known_error": "In our tests on 61 crystals, our DFT code and VASP agreed within 0.05 eV on a centre and 1 point on a share nine times in ten, but another choice of orbitals often changes a share by 10 to 60% of itself, and typically moves a centre by 0.1 eV, or by 0.3 for an early metal's d and 0.7 for a metal's p."}, "notes": ["Our DFT code projects the states on free atoms' orbitals, made orthogonal by Löwdin's method, and our own script averages over energy, so counts and shares are approximate.", "A shell's centre is the mean energy of the middle 80% of its filled states, over all its element's atoms, and its marks are the means around their 10% and 90% points. Its count includes its share of the bonds, so a formally empty shell has one too.", "What a shell has below the lowest energy that is counted, as in the 2s bands of N, O and F, is left out, so its count can be short.", "Energies are from the valence-band top, and states are counted down to −12 eV. A shell may have gaps between its marks, so its centre is a mean and needn't be a level. Weight in a distant band can pull a mark far out, and the centre too.", "The shares of the highest filled and the lowest empty state are means over any states that are degenerate with them. Those within 0.3 eV can differ, since a flatter band nearby can outweigh that state.", "The rest of the states lies in shells that aren't named, such as most elements' outer s, or in no orbital, as between the atoms. Most metals' empty p shells aren't projected on, so their neighbours' counts and shares take in part of that weight.", "The d shells of La and Eu are wide enough to take in part of the neighbours' states, so their weight in the filled states can be too high.", "The f shell of La is empty in the free atom, so its count is mixed in from other states, and its weight in the filled states depends much on the projection.", "These states are calculated without spin–orbit coupling, which would split Eu 4f.", "The remaining notes are on the crystal's structure and ground state.", "r²SCAN puts Eu's filled 4f levels too high, which narrows the gap of a compound of divalent Eu or closes it, and its volume can be 5% too small. It also binds trivalent Eu too weakly, by about 0.6 eV for each Eu atom beyond its usual error, in our test against measurement.", "Beside the open 4f shell of trivalent Ce, Eu or Yb, the gap in r²SCAN usually opens at the 4f levels, and was 4 to 8 times too narrow in our tests on five oxides.", "r²SCAN can choose the wrong magnetic order, or give one to a crystal that really has none."], "caution": "The crystal's structure or ground state is in some doubt; see the notes after the results.", "structure": {"cell": {"a": 7.615, "c": 18.628}, "sites": [["La", "9d", 0.5, 0, 0.5], ["Eu", "3a", 0, 0, 0], ["Zr", "3b", 0, 0, 0.5], ["Zr", "9e", 0.5, 0, 0], ["O", "6c", 0, 0, 0.1211], ["O", "18h", 0.1384, 0.8616, 0.4442], ["O", "18h", 0.139, 0.861, 0.6938]], "relaxed_in": "r²SCAN", "starting_structure": "a guess, made by putting other elements into another crystal's structure, and relaxing or resizing it with learned potentials"}, "values": {"filled_shells": {"La 5d": {"electrons_per_atom": 1.1, "centre_eV": -2.5, "lower_mark_eV": -3.5, "upper_mark_eV": -1.1}, "La 4f": {"electrons_per_atom": 0.2, "centre_eV": -1.45, "lower_mark_eV": -2.8, "upper_mark_eV": -0.6}, "Eu 5d": {"electrons_per_atom": 1.0, "centre_eV": -2.45, "lower_mark_eV": -3.4, "upper_mark_eV": -1.1}, "Eu 4f": {"electrons_per_atom": 6.2, "centre_eV": -0.81, "lower_mark_eV": -1.7, "upper_mark_eV": -0.2}, "Zr 4d": {"electrons_per_atom": 1.7, "centre_eV": -2.9, "lower_mark_eV": -3.7, "upper_mark_eV": -1.4}, "O 2p": {"electrons_per_atom": 4.9, "centre_eV": -1.88, "lower_mark_eV": -3.4, "upper_mark_eV": -0.6}}, "shares_within_0.3_eV_of_the_valence_band_top_percent": {"O 2p": 53, "Eu 4f": 43, "La 5d": 1, "La 4f": 1, "the rest": 2}, "shares_within_0.3_eV_of_the_conduction_band_bottom_percent": {"Eu 4f": 79, "O 2p": 18, "La 5d": 1, "the rest": 2}, "shares_of_the_highest_filled_state_percent": {"O 2p": 53, "Eu 4f": 43, "La 5d": 2, "La 4f": 1, "the rest": 2}, "shares_of_the_lowest_empty_state_percent": {"Eu 4f": 84, "O 2p": 13, "La 5d": 1, "the rest": 2}, "other_spins_edge_below_the_valence_band_top_eV": 0.22, "other_spins_edge_above_the_conduction_band_bottom_eV": 3.47, "top_and_bottom_have_opposite_spins": false}, "ground_state": {"method": "r²SCAN", "program": "our DFT code", "energy_above_hull_meV_per_atom": 1, "magnetic_order": "ferromagnetic", "kind_of_order_is_decided_in_this_method": false}, "notes_on_the_results": {"notes": ["The remaining notes are on the crystal's structure and ground state.", "Its Eu has a moment of about 6 μB, which marks it as trivalent, or nearly so. The real trivalent ion has no moment in its ground state, since its orbital moment, which is left out here, cancels its spin. r²SCAN also puts its one empty majority-spin 4f level at or just above the Fermi level, which closes any real gap or makes it far too narrow.", "The magnetic order is undecided, since the lowest states are too close to rank with confidence. The spins lie 7.6 Å or more apart and hardly couple, so they would be paramagnetic at all but the lowest temperatures.", "The gap depends on the order: in r²SCAN and on the same k-points, another state, with opposed spins and no net moment, has a gap that is 0.07 eV wider."]}, "run_times": {"this_property": ["Our DFT code, r²SCAN single point with density of states (22 atoms, 5×5×5 k-mesh, 9×9×9 k-mesh for the density of states, spin-polarised): 1.9 min on 16 vCPUs (Intel Xeon)."]}}